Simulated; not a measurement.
{"material": "amorphous SiO₂/largely crystalline HfO₂ with an oxide layer of 75% Ta and 25% B", "family": "dipole layers between amorphous silica and largely crystalline hafnia", "design": {"dopant": "Ta", "codopant": "B", "share": 25}, "added_cations_1e14_per_cm2": {"B": 1.81, "Ta": 5.44}, "method": "Learned potentials made this structure. NEP89 quenched the two films, and PET-MAD relaxed them, and then, with every mass set to 25 u, melted the middle of the stack at 5000 K, held it at 3200 K for 4.5 ps, cooled it to 1400 K in 9 ps and then to 100 K, and relaxed it. r²SCAN at 500 eV (PAW, Γ point, dipole correction) then relaxed it for up to 12 steps, towards 0.12 eV/Å. Atoms tagged 0 stayed where the potentials put them, and those tagged 2 moved as one body. The undoped stacks' and crystalline oxides' values were calculated beforehand in the DFT code, with the same PAW files. A threshold shift is the vacuum step of a blank, which is the same stack with a layer of HfO₂, less this stack's.", "check_against_measurements": "This method missed its check: for six elements, differences between mean shifts were 0.32 V off, where 0.25 was allowed and predicting no change gives 0.44. That supports a large change's direction, and not its size. The other quantities are unchecked.", "limits": "There is no silicon channel, gate metal or fixed charge, and the layer was put at the interface by hand. The potentials have no explicit long-range electrostatics. PET-MAD's energies favour large dipoles more than r²SCAN's do, so it probably exaggerates differences between layers. The slab's free faces can set its gap. The melt's height is fixed by an assumed volume for each oxide, which the added thickness mostly repeats.", "note": "This is one small glass. Its step scatters from glass to glass by 0.6 to 1.2 V, depending on the layer, so only the mean of many is a prediction. A state's shares are as the DFT code divides it among the atoms, and another division would give other shares.", "zero_of_the_shifts": "The blank only adds HfO₂ to HfO₂, which should shift nothing, yet its vacuum step lies 0.26 ± 0.05 V from that of the stack with no layer, for an unknown cause. So the zero of these shifts is unsure by about that much, and those from the blank were mostly more negative than the measured ones. This layer's mean shift is negative from the blank and positive from the stack with no layer, so the calculation doesn't show which way it moves a threshold.", "threshold_shift_of_all_cells_V": {"mean": -0.189, "standard_error": 0.071, "cells": 127, "mean_from_the_stack_with_no_layer": 0.075}, "r2SCAN": {"vacuum_step_hafnia_less_silica_eV": -1.256, "slab_gap_eV": 3.651, "highest_filled_state_shares": {"O": 0.95, "Si": 0.0, "Hf": 0.03, "Ta": 0.01, "B": 0.01}, "lowest_empty_state_shares": {"O": 0.35, "Si": 0.0, "Hf": 0.09, "Ta": 0.55, "B": 0.01}, "threshold_shift_V": -0.288, "largest_force_left_eV_per_angstrom": 0.111, "dopants": {"B": {"effective_coordination_number": 2.93, "oxygen_bond_angstrom": 1.377, "share_of_its_oxygens_on_Si": 0.33, "share_of_its_oxygens_on_Hf": 0.5}, "Ta": {"effective_coordination_number": 4.86, "oxygen_bond_angstrom": 1.921, "share_of_its_oxygens_on_Si": 0.11, "share_of_its_oxygens_on_Hf": 0.75}}, "Si_O_Si_bridges": 45, "oxygens_on_one_Si": 6, "O_O_bonds": 0}, "structure_from_the_learned_potentials": {"cell_angstrom": [10.5, 10.5, 30.0], "elements": "O Si Si Si O O O Si O O O O O O O Si O O Si Si O O Si O O Si O O Si O Si O Si O Si O O O Si O O O O O Si Si O O O Si O O O O Si O O Si O O O O O Si O Si O Si Si Si O O O O O Hf O Hf O O Hf Hf Hf Hf Hf O O O Hf O O O O Hf O Hf O O O O O O O O O O O O O Hf O Hf Hf O Hf Hf O O O O Hf Hf O O O Hf O O Hf O Hf Hf Hf O O O Hf O O O O Hf O O O O O O O O O O O O Ta B Ta O Ta Ta O B O O Ta O O O Ta O", "tags": "11101010011010101100010010001110100001111110111101101010100001010011101011112111111121212122222122121222122212212221111121112221112222112212212111111111111111111111111111", "positions_angstrom": [[4.128, 7.904, 11.904], [6.758, 9.89, 10.533], [3.191, 6.927, 11.019], [6.634, 8.382, 7.699], [4.626, 10.356, 13.545], [3.826, 2.789, 9.014], [7.661, 9.1, 11.611], [9.465, 2.589, 8.467], [0.504, 2.255, 8.003], [8.366, 7.062, 12.996], [1.969, 7.501, 10.069], [0.215, 10.23, 7.96], [5.259, 10.034, 11.079], [9.564, 5.928, 6.279], [7.293, 0.909, 10.388], [0.152, 10.073, 6.325], [0.459, 4.223, 12.819], [7.617, 3.096, 11.994], [8.408, 1.641, 6.03], [4.251, 2.934, 7.474], [5.741, 6.997, 7.701], [2.683, 9.845, 11.767], [5.97, 5.375, 7.622], [7.142, 5.053, 6.558], [6.545, 5.955, 11.449], [5.689, 0.572, 6.292], [8.088, 7.968, 7.156], [10.138, 7.206, 8.59], [8.314, 1.875, 11.182], [2.425, 5.945, 12.089], [5.573, 5.18, 10.428], [8.391, 1.663, 7.665], [3.572, 3.079, 10.577], [6.766, 9.087, 9.141], [2.854, 0.858, 6.338], [1.548, 0.157, 5.666], [4.211, 0.313, 5.622], [1.236, 0.853, 10.173], [0.365, 7.099, 10.019], [7.839, 4.007, 16.696], [4.883, 3.868, 11.12], [9.85, 9.312, 13.177], [2.127, 3.794, 10.732], [4.683, 4.481, 7.175], [8.971, 8.369, 12.205], [2.053, 0.794, 11.56], [1.233, 3.521, 16.716], [9.327, 2.442, 10.063], [3.076, 2.492, 6.413], [7.614, 3.373, 13.605], [0.263, 5.575, 10.578], [6.43, 4.784, 9.058], [9.985, 8.005, 11.013], [9.149, 4.119, 8.07], [6.931, 6.262, 12.996], [2.651, 0.53, 7.948], [4.263, 6.113, 10.079], [9.586, 7.378, 7.056], [9.504, 0.503, 5.631], [8.792, 3.213, 5.631], [6.974, 1.133, 5.441], [3.357, 1.771, 11.506], [6.045, 9.573, 6.786], [4.199, 9.508, 12.17], [5.433, 1.809, 7.329], [8.686, 4.574, 6.576], [9.03, 1.056, 12.348], [10.144, 0.418, 13.326], [1.299, 4.871, 11.599], [1.196, 0.878, 8.582], [6.99, 5.134, 18.578], [10.424, 8.464, 6.159], [8.559, 2.614, 20.874], [6.636, 2.24, 14.288], [3.329, 0.108, 18.969], [10.095, 9.078, 20.38], [10.198, 1.247, 22.744], [3.254, 4.05, 20.372], [6.722, 2.446, 19.129], [5.507, 0.282, 16.331], [3.269, 3.926, 16.817], [10.225, 3.872, 20.434], [9.834, 10.341, 16.553], [6.67, 9.084, 20.474], [6.698, 5.026, 24.132], [1.512, 7.898, 20.873], [4.95, 8.978, 24.497], [4.85, 2.579, 20.889], [4.95, 7.61, 23.026], [1.413, 5.21, 20.539], [3.194, 3.775, 22.546], [6.698, 6.494, 22.738], [10.202, 3.775, 22.549], [10.198, 5.024, 24.135], [3.196, 1.246, 22.741], [8.412, 1.208, 19.268], [4.945, 3.728, 24.497], [1.451, 8.974, 24.498], [2.903, 5.11, 18.569], [10.197, 6.494, 22.742], [4.956, 7.942, 20.894], [1.45, 3.728, 24.509], [1.447, 0.917, 24.559], [8.448, 0.921, 24.558], [5.042, 10.415, 20.768], [8.445, 6.172, 24.556], [6.705, 3.773, 22.549], [4.949, 0.919, 24.551], [4.945, 5.05, 20.531], [4.949, 2.36, 23.025], [6.706, 9.023, 22.543], [5.007, 1.289, 19.344], [1.448, 7.609, 23.023], [1.447, 6.171, 24.556], [8.449, 7.611, 23.024], [9.76, 3.343, 17.123], [7.09, 7.881, 18.765], [10.253, 7.31, 19.222], [6.591, 10.433, 18.775], [3.467, 5.41, 15.548], [10.198, 10.271, 24.129], [3.308, 9.099, 20.435], [8.377, 10.337, 20.776], [3.0, 7.841, 18.879], [3.2, 6.495, 22.742], [6.701, 10.274, 24.128], [10.2, 9.024, 22.542], [1.107, 0.657, 17.442], [6.628, 4.055, 20.425], [8.394, 7.77, 20.84], [1.448, 2.362, 23.033], [8.45, 2.364, 23.03], [3.197, 10.271, 24.128], [8.453, 3.729, 24.507], [1.223, 10.417, 20.308], [1.539, 2.629, 20.785], [3.197, 5.023, 24.133], [6.702, 1.245, 22.738], [1.054, 1.018, 12.78], [4.95, 6.171, 24.559], [8.452, 8.978, 24.499], [6.548, 9.125, 17.144], [3.198, 9.023, 22.541], [3.094, 8.124, 14.528], [8.411, 5.209, 20.641], [8.796, 6.725, 17.099], [3.82, 2.339, 15.413], [9.162, 3.467, 14.185], [8.079, 9.432, 16.105], [10.05, 0.834, 14.851], [10.314, 2.332, 19.014], [8.819, 1.549, 17.222], [5.196, 7.848, 16.508], [7.032, 4.858, 13.793], [4.332, 7.027, 15.067], [10.142, 4.406, 13.892], [10.321, 6.85, 16.086], [0.159, 8.604, 15.792], [8.438, 6.444, 19.117], [1.68, 6.584, 19.117], [9.534, 9.961, 18.63], [6.701, 4.341, 17.368], [10.294, 5.482, 14.737], [1.186, 6.451, 17.229], [1.693, 1.265, 19.045], [9.768, 4.78, 18.61], [5.401, 4.029, 17.128], [3.296, 2.575, 18.743], [5.117, 1.21, 14.822], [5.781, 7.057, 13.788]]}, "structure_after_r2SCAN": {"cell_angstrom": [10.5, 10.5, 30.0], "elements": "O Si Si Si O O O Si O O O O O O O Si O O Si Si O O Si O O Si O O Si O Si O Si O Si O O O Si O O O O O Si Si O O O Si O O O O Si O O Si O O O O O Si O Si O Si Si Si O O O O O Hf O Hf O O Hf Hf Hf Hf Hf O O O Hf O O O O Hf O Hf O O O O O O O O O O O O O Hf O Hf Hf O Hf Hf O O O O Hf Hf O O O Hf O O Hf O Hf Hf Hf O O O Hf O O O O Hf O O O O O O O O O O O O Ta B Ta O Ta Ta O B O O Ta O O O Ta O", "tags": "11101010011010101100010010001110100001111110111101101010100001010011101011112111111121212122222122121222122212212221111121112221112222112212212111111111111111111111111111", "positions_angstrom": [[4.034, 7.805, 11.959], [6.734, 9.848, 10.548], [3.14, 6.833, 11.037], [6.634, 8.382, 7.699], [4.745, 10.084, 13.571], [3.826, 2.789, 9.014], [7.621, 9.06, 11.642], [9.465, 2.589, 8.467], [0.504, 2.255, 8.003], [8.345, 7.005, 13.016], [1.928, 7.44, 10.102], [0.215, 10.23, 7.96], [5.21, 9.924, 11.036], [9.564, 5.928, 6.279], [7.253, 0.872, 10.421], [0.152, 10.073, 6.325], [0.428, 3.904, 12.59], [7.616, 3.056, 11.98], [8.408, 1.641, 6.03], [4.251, 2.934, 7.474], [5.741, 6.997, 7.701], [2.699, 9.836, 11.821], [5.97, 5.375, 7.622], [7.142, 5.053, 6.558], [6.572, 5.865, 11.457], [5.689, 0.572, 6.292], [8.088, 7.968, 7.156], [10.138, 7.206, 8.59], [8.306, 1.832, 11.178], [2.364, 5.81, 12.065], [5.568, 5.144, 10.432], [8.391, 1.663, 7.665], [3.559, 3.061, 10.562], [6.766, 9.087, 9.141], [2.854, 0.858, 6.338], [1.548, 0.157, 5.666], [4.211, 0.313, 5.622], [1.246, 0.81, 10.175], [0.32, 7.066, 10.033], [7.914, 3.437, 16.515], [4.866, 3.841, 11.125], [9.816, 9.269, 13.196], [2.111, 3.778, 10.561], [4.683, 4.481, 7.175], [8.932, 8.32, 12.23], [2.046, 0.768, 11.577], [1.277, 3.086, 16.512], [9.316, 2.396, 10.056], [3.076, 2.492, 6.413], [7.626, 3.244, 13.606], [0.189, 5.535, 10.562], [6.43, 4.784, 9.058], [9.938, 7.965, 11.028], [9.149, 4.119, 8.07], [6.948, 6.149, 13.01], [2.651, 0.53, 7.948], [4.258, 6.083, 10.097], [9.586, 7.378, 7.056], [9.504, 0.503, 5.631], [8.792, 3.213, 5.631], [6.974, 1.133, 5.441], [3.315, 1.788, 11.53], [6.045, 9.573, 6.786], [4.198, 9.398, 12.168], [5.433, 1.809, 7.329], [8.686, 4.574, 6.576], [9.024, 1.007, 12.344], [10.126, 0.371, 13.335], [1.251, 4.758, 11.492], [1.196, 0.878, 8.582], [7.068, 4.552, 18.401], [10.424, 8.464, 6.159], [8.68, 1.98, 20.713], [6.668, 2.064, 14.227], [3.422, -0.486, 18.793], [10.202, 8.455, 20.196], [10.312, 0.579, 22.559], [3.358, 3.407, 20.211], [6.834, 1.847, 18.983], [5.651, -0.056, 16.365], [3.296, 3.434, 16.673], [10.313, 3.278, 20.249], [9.904, 9.852, 16.393], [6.775, 8.441, 20.293], [6.812, 4.358, 23.948], [1.635, 7.246, 20.697], [5.064, 8.31, 24.312], [4.926, 1.923, 20.687], [5.064, 6.942, 22.842], [1.496, 4.57, 20.364], [3.308, 3.107, 22.362], [6.812, 5.826, 22.553], [10.316, 3.107, 22.365], [10.312, 4.356, 23.951], [3.31, 0.578, 22.557], [8.517, 0.596, 19.151], [5.059, 3.06, 24.313], [1.565, 8.306, 24.314], [3.038, 4.538, 18.445], [10.311, 5.826, 22.558], [5.076, 7.31, 20.711], [1.564, 3.06, 24.325], [1.561, 0.249, 24.374], [8.562, 0.253, 24.373], [5.155, 9.785, 20.537], [8.558, 5.504, 24.372], [6.819, 3.105, 22.365], [5.063, 0.251, 24.366], [5.047, 4.409, 20.392], [5.063, 1.692, 22.841], [6.82, 8.355, 22.359], [5.115, 0.679, 19.106], [1.561, 6.941, 22.839], [1.561, 5.503, 24.372], [8.563, 6.943, 22.84], [9.817, 2.728, 16.912], [7.228, 7.313, 18.541], [10.363, 6.692, 19.062], [6.758, 9.843, 18.653], [3.614, 4.937, 15.446], [10.312, 9.603, 23.945], [3.431, 8.498, 20.254], [8.516, 9.674, 20.628], [3.124, 7.253, 18.714], [3.314, 5.827, 22.557], [6.814, 9.606, 23.944], [10.314, 8.356, 22.358], [1.187, 0.16, 17.244], [6.733, 3.439, 20.263], [8.487, 7.106, 20.642], [1.561, 1.694, 22.848], [8.564, 1.696, 22.846], [3.311, 9.603, 23.944], [8.567, 3.061, 24.323], [1.333, 9.765, 20.111], [1.657, 1.974, 20.612], [3.311, 4.355, 23.949], [6.816, 0.577, 22.554], [1.035, 0.965, 12.796], [5.064, 5.503, 24.375], [8.566, 8.31, 24.315], [6.663, 8.642, 16.989], [3.311, 8.355, 22.357], [2.986, 7.69, 14.657], [8.523, 4.573, 20.464], [8.951, 6.172, 16.923], [3.817, 1.878, 15.315], [9.206, 3.269, 14.113], [8.162, 8.917, 15.887], [10.042, 0.719, 14.891], [10.435, 1.758, 18.839], [8.821, 0.972, 17.15], [5.187, 7.448, 16.501], [7.103, 4.754, 13.829], [4.319, 6.654, 15.054], [10.202, 4.147, 13.711], [10.489, 6.416, 15.951], [0.29, 8.178, 15.67], [8.535, 5.835, 18.919], [1.802, 5.998, 18.981], [9.664, 9.365, 18.44], [6.776, 3.737, 17.211], [10.463, 5.255, 14.454], [1.34, 5.931, 17.084], [1.79, 0.668, 18.882], [9.828, 4.17, 18.412], [5.488, 3.372, 16.996], [3.361, 1.984, 18.536], [5.257, 0.907, 14.852], [5.74, 6.891, 13.761]]}, "run_times": ["melt and quench of 2 cells with the learned potential PET-MAD, 64 runs (170 atoms): 2,229 to 7,857 s each on 4 vCPUs (AMD EPYC, Intel Xeon).", "r²SCAN relaxation, 128 runs (170 atoms): 117 to 1,176 s each on 16 vCPUs (AMD EPYC, Intel Xeon).", "HSE06 single point, 4 runs (170 atoms): 427 to 1,407 s each on 16 vCPUs (AMD EPYC, Intel Xeon)."]}